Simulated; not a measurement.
{"formula": "TaPt5", "space_group": "Cmmm", "property": "orbital make-up of the electronic states", "method": {"name": "r²SCAN, with Löwdin's projections of the states", "program": "our DFT code", "known_error": "In our tests on 61 crystals, our DFT code and VASP agreed within 0.05 eV on a centre and 1 point on a share nine times in ten, but another choice of orbitals often changes a share by 10 to 60% of itself, and typically moves a centre by 0.1 eV, or by 0.3 for an early metal's d and 0.7 for a metal's p."}, "notes": ["Our DFT code projects the states on free atoms' orbitals, made orthogonal by Löwdin's method, and our own script averages over energy, so counts and shares are approximate.", "A shell's centre is the mean energy of the middle 80% of its filled states, over all its element's atoms, and its marks are the means around their 10% and 90% points. Its count includes its share of the bonds, so a formally empty shell has one too.", "Energies are from the Fermi level, and states are counted down to −12 eV, or −17 for Ta 5d. A shell may have gaps between its marks, so its centre is a mean and needn't be a level. Weight in a distant band can pull a mark far out, and the centre too.", "Densities of states are of both spins, and are converged to about 5%, except beside narrow peaks and in dips. Those at the Fermi level are averaged over about 0.1 eV, so beside a steep edge they take in its tail.", "The rest of the states lies in shells that aren't named, such as most elements' outer s, or in no orbital, as between the atoms. Most metals' empty p shells aren't projected on, so their neighbours' counts and shares take in part of that weight.", "These states are calculated without spin–orbit coupling, which would split Pt 5d and Ta 5d."], "values": {"filled_shells": {"Ta 5d": {"electrons_per_atom": 3.7, "centre_eV": -4.2, "lower_mark_eV": -6.9, "upper_mark_eV": -1.3}, "Pt 5d": {"electrons_per_atom": 8.9, "centre_eV": -3.77, "lower_mark_eV": -6.4, "upper_mark_eV": -1.2}}, "states_at_the_fermi_level_per_eV_per_atom": 0.68, "mean_states_per_eV_per_atom_in_ranges_from_the_fermi_level": {"−1.5 to 0 eV": 0.74, "−0.3 to 0 eV": 0.76, "0 to 0.3 eV": 0.66, "0 to 1.5 eV": 0.56}, "shares_at_the_fermi_level_percent": {"Pt 5d": 75, "Ta 5d": 12, "the rest": 13}, "states_at_the_fermi_level_per_eV_per_atom_of_its_element": {"Ta 5d": 0.49, "Pt 5d": 0.61}}, "structure": {"cell": {"a": 3.931, "b": 11.835, "c": 4.01}, "sites": [["Ta", "2a", 0, 0, 0], ["Pt", "2c", 0.5, 0, 0.5], ["Pt", "4i", 0, 0.3416, 0], ["Pt", "4j", 0, 0.1645, 0.5]], "relaxed_in": "r²SCAN", "starting_structure": "a calculated one from the Alexandria database"}, "ground_state": {"method": "r²SCAN", "program": "our DFT code", "energy_above_hull_meV_per_atom": 9, "magnetic_order": "none"}, "notes_on_the_results": {"notes": ["Within 1.5 eV of the Fermi level the density of states, per eV and atom and averaged over about 0.1 eV, is highest (1.11) at the lower end of that range. Within 1.5 eV of the Fermi level it is lowest (0.25) at +0.55 eV."]}, "run_times": {"this_property": ["Our DFT code, r²SCAN single point with density of states (6 atoms, 900 k-points, 5,184-point k-mesh for the density of states): 24 s on 16 vCPUs (AMD EPYC)."]}}